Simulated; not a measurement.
{"title": "On LaCl₃(10-10), one La atom takes 2 NH₂ in exchange for the surface's halide", "sort": "ligand exchange", "process": "A model of a step in thermal atomic layer etching. Materials and reagents are varied systematically, so this pair needn't be a known or workable etch.", "surface": "LaCl₃(10-10). The reacting atom is one of the top La atoms, chosen for its low coordination. It starts with 8 Cl as neighbours, of which no Cl is terminal.", "notation": "Each energy is that of its equation's right side less the left, so it's negative where energy is released. What isn't in square brackets is a gas.", "series": [{"series": "On chlorides, heavier halides and chlorinated surfaces, a metal atom takes 2 NH₂ in exchange for the surface's halide", "what_changes": "the surface", "here": "LaCl₃(10-10)"}, {"series": "On LaCl₃(10-10), one La atom takes 2 of an anionic ligand in exchange for the surface's halide", "what_changes": "the ligand", "here": "NH₂"}, {"series": "On LaCl₃(10-10), one La atom takes one NH₂ after another", "what_changes": "their number", "here": 2}], "method": {"slab": "The slab was cut from the crystal, at r²SCAN+rVV10's lattice, as a stoichiometric and nonpolar one whose ending the learned potential PET-MAD chose. Both its sides were relaxed in r²SCAN+rVV10 before its lowest atoms were held. For this record DFT relaxed all but the 24 held atoms of the slab's 96 (La₂₄Cl₇₂), in a periodic cell of 14.92 by 15.09 Å at 60° (1.96 nm²) that is 32.5 Å high.", "dft": "Plane-wave PAW DFT in our DFT code, with a cutoff of 570 eV (around which the plane waves fade out), the Γ point alone, Gaussian smearing of 0.02 eV and a dipole correction. Each gas is one molecule in a box, at the same cutoff. Structures were converged on r²SCAN+rVV10's own forces, to 0.03 eV/Å unless a doubt says otherwise, by our optimiser, in which a learned potential only chooses the next point. Each energy is then a single point with a search for lower electronic states, magnetic ones included. The values in HSE06-D3(BJ), rev-vdW-DF2, RPBE and ωB97M-V are such single points on r²SCAN+rVV10's structures, and not those methods' own minima or saddles. RPBE has no dispersion term, so can put a state that dispersion binds, as it does a large adsorbed molecule, far too high.", "search": "Each changed surface was searched with the potential PET-MAD-S 1.6, learned from r²SCAN without spin, with D3(BJ) added, in 144 to 480 relaxations from random starts, short hot dynamics, ligands placed anew and hops of anions. Only forms in which every ligand is whole and bonded to the reacting atom, and no other metal atom has moved by over 1.6 Å, were counted. Those counts include a deeper search, from new starts and with more moves of anions, for the surface with 2 NH₂ on its La atom and 2 Cl fewer and the surface without its La atom and 3 Cl. The vacancy was also searched without the limit on moves, which gained 0.1 eV at most. Molecules' shapes and spins were searched with the learned potential OrbMol-v2. DFT relaxed the lowest one or few of each, and its own lowest is given. A lower form may exist.", "crystal": "The bulk crystal is LaCl₃ in the space group P6_3/m, relaxed in r²SCAN+rVV10, with a 4×4×5 mesh of k-points."}, "known_errors": ["This sort missed our check against the temperatures at which chlorosilanes and TiCl₄ begin to etch fluoride powders, which tests only an order. Over 17 cases, the energy of an atom's whole removal from one flat face in r²SCAN+rVV10 put 28 of 38 like pairs (74%) in the measured order, where the mark was 75% and chance gives 50%. Those cases rest on seven slabs, and no other ligand or sort of surface was tested.", "A search with twice the effort and another seed led DFT to a form of one of the changed surfaces over 0.1 eV lower in 11 of 46 repeated cases (by up to 1.33 eV). Those repeats were made without any deeper search. On halides, slabs with 1.5 to 2.1 times the atoms changed 12 cases' energies by 0.076 eV on average (2.1% of their mean size), and by at most 0.22. VASP, on the same structures and where it found the same total moments, changed 26 cases' energies by 0.035 eV on average (1.3% of their mean size), and by at most 0.18. A finer k-mesh changed 24 cases' energies by 0.007 eV on average (0.2% of their mean size), and by at most 0.08.", "With two or more ligands on the atom, one search alone can miss a far lower form. ", "Molecules and crystals passed our check of the changes between like cases, against measured or tabulated enthalpies, which include the vibrations that these energies lack. r²SCAN+rVV10's mean errors, with their shares of the enthalpies' mean size, were 0.17 eV (5%) for 19 sublimations of halides, 0.10 eV (9%) for 13 gaseous dimers and adducts, 0.31 eV (33%) for 9 gas reactions that each exchange two to four F for Cl (half of it from InF₃ alone) and 0.33 eV (35%) for 4 reactions that form gaseous acetylacetonates. In the first two groups its values mostly lie above the enthalpies. On r²SCAN+rVV10's structures the four shares were 4, 8, 50 and 52% in HSE06-D3(BJ); 11, 10, 39 and 46% in rev-vdW-DF2; 43, 42, 41 and 53% in RPBE; 4, 5, 35 and 24% in ωB97M-V.", "Energies are electronic ones, extrapolated to no smearing, with no zero-point, thermal or entropy terms and no spin–orbit coupling. They hold for this slab and coverage, and the slab's size wasn't varied for this case.", "These are differences between minima. No barrier was calculated, nor any decomposition of the ligands, and each gas is the one written molecule, though some would condense or form larger ones."], "values": [{"quantity": "energy to take up the last ligand from its acid", "definition": "[the surface with 1 NH₂ on its La atom and 1 Cl fewer] + NH₃ → [the surface with 2 NH₂ on its La atom and 2 Cl fewer] + HCl", "eV": {"r²SCAN+rVV10": 1.33, "HSE06-D3(BJ)": 1.36, "rev-vdW-DF2": 1.27, "RPBE": 1.25, "ωB97M-V": 1.33}, "agreement": "The 4 methods with dispersion agree on the sign, and span 0.09 eV, or 7% of r²SCAN+rVV10's value. RPBE, without dispersion, has the same sign as r²SCAN+rVV10."}, {"quantity": "energy for the atom to leave with its ligands", "definition": "[the surface with 2 NH₂ on its La atom and 2 Cl fewer] → [the surface without its La atom and 3 Cl] + LaCl(NH₂)₂", "eV": {"r²SCAN+rVV10": 5.28, "HSE06-D3(BJ)": 5.36, "rev-vdW-DF2": 4.8, "RPBE": 2.56, "ωB97M-V": 5.72}, "agreement": "The 4 methods with dispersion agree on the sign, and span 0.92 eV, or 17% of r²SCAN+rVV10's value. RPBE, without dispersion, has the same sign as r²SCAN+rVV10."}, {"quantity": "energy for the atom to leave as its plain halide", "definition": "[the starting surface] → [the surface without its La atom and 3 Cl] + LaCl₃", "eV": {"r²SCAN+rVV10": 4.93, "HSE06-D3(BJ)": 5.1, "rev-vdW-DF2": 4.51, "RPBE": 2.21, "ωB97M-V": 5.44}, "agreement": "The 4 methods with dispersion agree on the sign, and span 0.93 eV, or 19% of r²SCAN+rVV10's value. RPBE, without dispersion, has the same sign as r²SCAN+rVV10."}, {"quantity": "energy of the whole removal from this site", "definition": "[the starting surface] + 2 NH₃ → [the surface without its La atom and 3 Cl] + LaCl(NH₂)₂ + 2 HCl", "eV": {"r²SCAN+rVV10": 7.86, "HSE06-D3(BJ)": 7.99, "rev-vdW-DF2": 7.25, "RPBE": 4.98, "ωB97M-V": 8.29}, "agreement": "The 4 methods with dispersion agree on the sign, and span 1.04 eV, or 13% of r²SCAN+rVV10's value. RPBE, without dispersion, has the same sign as r²SCAN+rVV10."}, {"quantity": "energy of the whole removal from the bulk crystal", "definition": "[one La atom's share of the bulk crystal] + 2 NH₃ → LaCl(NH₂)₂ + 2 HCl", "eV": {"r²SCAN+rVV10": 6.42, "HSE06-D3(BJ)": 6.54, "rev-vdW-DF2": 5.93, "RPBE": 4.27, "ωB97M-V": 6.64}, "agreement": "The 4 methods with dispersion agree on the sign, and span 0.71 eV, or 11% of r²SCAN+rVV10's value. RPBE, without dispersion, has the same sign as r²SCAN+rVV10."}], "states": {"about": "All of these are r²SCAN+rVV10's, unless a key names another method. An atom's number is its place in the cell, and a bonded neighbour is any atom within about 1.3 times the sum of the covalent radii. A slab's gap and edges are those of the whole thin slab at its k-points, surface states and underside included, so they aren't the material's own. Where a molecule has no bound empty level, its LUMO is a state of its box. The dipole is the whole cell's, and is positive where its positive end is on top. Numbers differ from state to state. Positions are those of the reacting atom, its ligands and their bonded neighbours, or of the atoms around a vacancy, with the vacuum along +z.", "each": [{"state": "the starting surface", "formula": "La₂₄Cl₇₂", "bonded_neighbours_Å": {"La22": "8 Cl at 2.87 to 3.00"}, "bonds_that_tie_it_to_the_surface_Å": {"La22": [2.87, 2.87, 2.89, 2.93, 2.95, 2.95, 3.0, 3.0]}, "bader_charges_e": {"La22": 2.14}, "gap_eV": {"r²SCAN+rVV10": 4.34, "HSE06-D3(BJ)": 5.71}, "band_edges_from_the_vacuum_eV": {"r²SCAN+rVV10": {"highest_filled": -8.01, "lowest_empty": -3.68}, "HSE06-D3(BJ)": {"highest_filled": -8.57, "lowest_empty": -2.87}}, "dipole_e_Å": -0.01, "positions_Å": "La22 11.19 1.09 16.20; Cl56 10.42 -1.09 14.37; Cl57 13.23 -1.09 16.48; Cl65 12.98 1.09 13.88; Cl75 10.42 3.28 14.37; Cl76 13.23 3.28 16.48; Cl77 8.31 1.09 15.90; Cl85 10.32 -1.09 17.85; Cl89 10.31 3.28 17.85"}, {"state": "the surface with 1 NH₂ on its La atom and 1 Cl fewer", "formula": "La₂₄NH₂Cl₇₁", "other_starts_relaxed_by_dft_lie_higher_by_eV": [0.37, 0.37, 0.46], "bonded_neighbours_Å": {"La22": "N96 2.54, Cl77 2.89, Cl88 2.91, Cl56 2.94, Cl65 2.94, Cl57 2.99, Cl75 3.00, Cl76 3.07"}, "bonds_that_tie_it_to_the_surface_Å": {"La22": [2.89, 2.91, 2.94, 2.94, 2.99, 3.0, 3.07]}, "ligands'_bonds_to_metal_atoms_Å": ["NH₂: N96–La14 2.54, N96–La22 2.54"], "rise_from_its_starting_place_Å": -0.01, "bader_charges_e": {"La22": 2.14, "N96": -1.32, "sum over the ligands": -0.63}, "gap_eV": {"r²SCAN+rVV10": 4.02, "HSE06-D3(BJ)": 5.48}, "dipole_e_Å": 0.28}, {"state": "the surface with 2 NH₂ on its La atom and 2 Cl fewer", "formula": "La₂₄N₂H₄Cl₇₀", "other_starts_relaxed_by_dft_lie_higher_by_eV": [0.33, 0.33, 0.34], "bonded_neighbours_Å": {"La22": "N98 2.58, N95 2.58, Cl77 2.90, Cl65 2.94, Cl75 2.99, Cl56 2.99, Cl57 3.04, Cl76 3.04"}, "bonds_that_tie_it_to_the_surface_Å": {"La22": [2.9, 2.94, 2.99, 2.99, 3.04, 3.04]}, "ligands'_bonds_to_metal_atoms_Å": ["NH₂: N95–La20 2.54, N95–La22 2.58", "NH₂: N98–La14 2.54, N98–La22 2.58"], "rise_from_its_starting_place_Å": -0.03, "bader_charges_e": {"La22": 2.14, "N95": -1.32, "N98": -1.32, "sum over the ligands": -1.28}, "gap_eV": {"r²SCAN+rVV10": 3.96, "HSE06-D3(BJ)": 5.43}, "band_edges_from_the_vacuum_eV": {"r²SCAN+rVV10": {"highest_filled": -7.11, "lowest_empty": -3.15}, "HSE06-D3(BJ)": {"highest_filled": -7.75, "lowest_empty": -2.32}}, "dipole_e_Å": 0.56, "positions_Å": "La14 11.19 -3.14 16.19; La20 11.19 5.32 16.19; La22 11.19 1.09 16.17; Cl56 10.41 -1.07 14.27; Cl57 13.30 -1.07 16.53; Cl65 13.04 1.09 13.89; Cl75 10.41 3.25 14.27; Cl76 13.30 3.26 16.53; Cl77 8.30 1.09 15.93; N95 10.51 3.22 17.45; H96 10.99 3.24 18.35; H97 9.51 3.23 17.68; N98 10.51 -1.04 17.45; H99 10.99 -1.05 18.35; H100 9.51 -1.05 17.68"}, {"state": "NH₃", "formula": "NH₃", "bonded_neighbours_Å": {"H1": "N2 1.01"}, "bader_charges_e": {"H1": 0.35, "N2": -1.05}}, {"state": "HCl", "formula": "HCl", "bonded_neighbours_Å": {"H1": "Cl2 1.28"}, "bader_charges_e": {"H1": 0.29, "Cl2": -0.29}}, {"state": "the surface without its La atom and 3 Cl", "formula": "La₂₃Cl₆₉", "other_starts_relaxed_by_dft_lie_higher_by_eV": [0.01, 0.19, 0.56], "bonded_neighbours_Å": {"Cl55": "La13 2.77, La14 2.88", "Cl73": "La21 2.77, La20 2.88", "Cl63": "La17 2.80, La16 2.80", "Cl85": "La20 2.76, La16 2.98", "Cl81": "La14 2.76, La17 2.98", "La14": "Cl81 2.76, Cl54 2.85, Cl55 2.88, Cl59 2.89, Cl82 2.90, Cl56 2.90, Cl76 2.94", "La20": "Cl85 2.76, Cl61 2.85, Cl73 2.88, Cl84 2.89, Cl68 2.89, Cl70 2.90, Cl69 2.93", "La16": "9 Cl at 2.80 to 3.09"}, "gap_eV": {"r²SCAN+rVV10": 4.16, "HSE06-D3(BJ)": 5.48}, "dipole_e_Å": 0.16, "positions_Å": "La14 18.58 9.74 15.98; La16 22.20 16.32 14.21; La20 18.58 18.67 15.98; Cl55 17.50 12.23 15.02; Cl63 20.38 14.20 14.05; Cl73 17.50 16.18 15.02; Cl81 20.50 11.62 16.61; Cl85 20.50 16.79 16.61"}, {"state": "LaCl(NH₂)₂", "formula": "LaN₂H₄Cl", "bonded_neighbours_Å": {"La1": "N3 2.25, N6 2.25, Cl2 2.66"}, "bader_charges_e": {"La1": 2.06, "Cl2": -0.76, "N3": -1.34, "N6": -1.34}, "homo_lumo_gap_eV": {"r²SCAN+rVV10": 4.13, "HSE06-D3(BJ)": 4.63}, "positions_Å": "La1 9.12 8.13 8.71; Cl2 9.22 6.31 10.64; N3 7.20 9.15 8.13; H4 7.06 9.75 7.33; H5 6.29 9.09 8.59; N6 10.79 8.36 7.22; H7 11.70 7.90 7.22; H8 10.78 8.93 6.38"}, {"state": "LaCl₃", "formula": "LaCl₃", "bonded_neighbours_Å": {"La1": "Cl3 2.58, Cl4 2.58, Cl2 2.58"}, "bader_charges_e": {"La1": 2.07, "Cl4": -0.69}}]}, "run_times": ["r²SCAN+rVV10 relaxation in our DFT code, with the learned potential PET-MAD choosing the steps, 17 runs (92 to 100 atoms): 38 to 253 s each on 16 vCPUs (AMD EPYC, Intel Xeon).", "r²SCAN+rVV10 single point in our DFT code, with a search for lower electronic states, 17 runs (92 to 100 atoms): 76 to 289 s each on 16 vCPUs (AMD EPYC, AMD EPYC 9755, Intel Xeon, Intel Xeon 6975P-C).", "search for low forms with the learned potential PET-MAD and D3(BJ), 7 runs (92 to 100 atoms): 737 to 2,098 s each on 16 vCPUs (AMD EPYC, Intel Xeon).", "search for low forms with the learned potential PET-MAD and D3(BJ) (96 atoms): 1,406 s on 32 vCPUs (AMD EPYC).", "rev-vdW-DF2 single point in our DFT code, with a search for lower electronic states, 5 runs (92 to 100 atoms): 58 to 142 s each on 16 vCPUs (AMD EPYC, AMD EPYC 9755, Intel Xeon).", "RPBE single point in our DFT code, with a search for lower electronic states, 5 runs (92 to 100 atoms): 40 to 120 s each on 16 vCPUs (AMD EPYC, Intel Xeon).", "HSE06-D3(BJ) single point in our DFT code, with a search for lower electronic states, 3 runs (92 to 96 atoms): 18 to 22 s each on one H200.", "ωB97M-V single point in our DFT code, with a search for lower electronic states, 3 runs (96 to 100 atoms): 46 to 64 s each on one H100.", "HSE06-D3(BJ) single point in our DFT code, with a search for lower electronic states, 2 runs (98 to 100 atoms): 20 to 23 s each on one H100.", "search for a molecule's low forms with the learned potential OrbMol-v2, 4 runs (2 to 8 atoms): 9 to 19 s each on 8 vCPUs (AMD EPYC).", "r²SCAN+rVV10 relaxation of a molecule in our DFT code, with the learned potential OrbMol-v2 choosing the steps, 4 runs (2 to 8 atoms): 13 to 49 s each on 16 vCPUs (AMD EPYC, Intel Xeon).", "r²SCAN+rVV10 single point of a molecule in our DFT code, with a search for lower electronic states, 4 runs (2 to 8 atoms): 37 to 88 s each on 8 vCPUs (AMD EPYC, Intel Xeon).", "rev-vdW-DF2 single point of a molecule in our DFT code, with a search for lower electronic states, 4 runs (2 to 8 atoms): 21 to 51 s each on 8 vCPUs (AMD EPYC, AMD EPYC 9755, Intel Xeon).", "RPBE single point of a molecule in our DFT code, with a search for lower electronic states, 4 runs (2 to 8 atoms): 9 to 29 s each on 8 vCPUs (AMD EPYC, Intel Xeon).", "HSE06-D3(BJ) single point of a molecule in our DFT code, with a search for lower electronic states, 3 runs (2 to 4 atoms): 17 to 54 s each on 8 vCPUs (AMD EPYC, Intel Xeon).", "ωB97M-V single point of a molecule in our DFT code, with a search for lower electronic states, 3 runs (2 to 4 atoms): 60 to 191 s each on 8 vCPUs (AMD EPYC, Intel Xeon).", "ωB97M-V single point in our DFT code, with a search for lower electronic states, 2 runs (92 atoms): 45 to 48 s each on one H200.", "HSE06-D3(BJ) single point of a molecule in our DFT code, with a search for lower electronic states (8 atoms): 11 s on one H100.", "ωB97M-V single point of a molecule in our DFT code, with a search for lower electronic states (8 atoms): 18 s on one H100.", "r²SCAN+rVV10 single point of the bulk crystal in our DFT code, with a search for lower electronic states (8 atoms): 7 s on 16 vCPUs (AMD EPYC).", "rev-vdW-DF2 single point of the bulk crystal in our DFT code, with a search for lower electronic states (8 atoms): 5 s on 16 vCPUs (AMD EPYC).", "RPBE single point of the bulk crystal in our DFT code, with a search for lower electronic states (8 atoms): 5 s on 16 vCPUs (AMD EPYC).", "HSE06-D3(BJ) single point of the bulk crystal in our DFT code, with a search for lower electronic states (8 atoms): 97 s on 16 vCPUs (AMD EPYC).", "ωB97M-V single point of the bulk crystal in our DFT code, with a search for lower electronic states (8 atoms): 18 s on one H200."]}